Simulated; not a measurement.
{"material": "amorphous Sc₀.₇Zr₀.₃O₁.₆₅ on 4H-SiC", "family": "amorphous insulators on GaN and silicon carbide", "design": {"channel": "4H-SiC", "host": "Sc", "guest": "Zr", "share": 0.3, "nitrogen": 0}, "what": "one periodic stack of partly crystallised Sc₀.₇Zr₀.₃O₁.₆₅ and 4H-SiC(0001), with two interfaces", "formula": "Sc26Zr11C120H24O73Si120", "method": "Quenched from the melt with the learned potential PET-MAD, and partly relaxed in r²SCAN with the channel's inner planes held. The barriers use this stack's line-up, HSE06 edges for the channel, and dielectric-dependent PBE0 edges for the vibrating glass. The channel is two mirrored halves, whose backs are capped with hydrogen and face each other across a gap.", "check_against_measurements": {"summary": "Barriers for holes were compared with 18 photoemission values from three groups, mostly of simple oxides on GaN. A change of insulator within one group's values was 0.63 eV off, against 1.03 eV for predicting no change, but among the metal oxides alone it was hardly better than predicting no change. Barriers for electrons failed the same check (1.6 eV off, no better than no change), and oxynitrides, the interface's own dipole and the other properties are unchecked.", "properties": {"barrier for holes": {"bar": "missed, with an error in a change of 0.63 eV, where 0.5 was allowed and predicting no change gives 1.03", "least_change_taken_as_resolved": "0.65 eV"}}, "failed": {"barrier for electrons": "an error in a change of 1.63 eV, against a bar of 0.50 and 1.60 for predicting no change"}}, "known_limit": "Against 12 measured cases on GaN and SiC, ten of this method's conduction edges were within about 0.8 eV, as often high as low. MgO's was about 3 eV too low, and that of an oxide of Al and Ti 1.5 eV too high. So a change in the barrier for electrons between insulators was no better than predicting none.", "caveats": ["By our own rule, a cell is partly crystallised if its cations' strongest Bragg peak is over half a perfect crystal's. Glassy ones have 0.15 to 0.4 of it, and some lie between.", "The hybrid's gaps of these glasses can miss those of real films by about 2 eV either way. Silica's is 9.9 eV against a measured 8.9 (Afanas'ev and Stesmans, 2000), and MgO's barriers on GaN are 2.3 eV for holes and 0.1 for electrons, against a measured 1.2 and 2.8 (Supardan and colleagues, 2019)."], "quench_ps": 13.8, "partly_crystallised": true, "strongest_bragg_peak_of_the_cations": 0.512, "barriers_ev": {"electrons": 0.348, "holes": 2.335}, "r2scan_gap_at_one_k_point_ev": 2.788, "largest_force_left_ev_angstrom": 0.228, "structure_from_learned_potential": {"lattice_angstrom": [[9.228, 5.328, 0.0], [-9.228, 5.328, 0.0], [0.0, 0.0, 43.82]], "sites_fractional": [["Si", 0.0012, 0.5001, 0.6263], ["Si", 0.1722, 0.8382, 0.6271], ["Si", 0.0027, 0.0043, 0.626], ["Si", 0.1691, 0.3371, 0.6254], ["Si", 0.3395, 0.6721, 0.6254], ["Si", 0.3334, 0.1701, 0.6249], ["Si", 0.5025, 0.5039, 0.6265], ["Si", 0.6728, 0.8367, 0.6257], ["Si", 0.5053, 0.0027, 0.6239], ["Si", 0.6677, 0.339, 0.6252], ["Si", 0.8384, 0.6723, 0.6273], ["Si", 0.8346, 0.1707, 0.6257], ["C", 0.1691, 0.6691, 0.6123], ["C", 0.3364, 0.0032, 0.6113], ["C", 0.1674, 0.1696, 0.6109], ["C", 0.3365, 0.5037, 0.6114], ["C", 0.5055, 0.836, 0.6106], ["C", 0.5007, 0.3369, 0.6113], ["C", 0.6708, 0.669, 0.612], ["C", 0.8364, 0.004, 0.6115], ["C", 0.6693, 0.1722, 0.6109], ["C", 0.8365, 0.5048, 0.6118], ["C", 0.004, 0.8372, 0.6122], ["C", 0.002, 0.3358, 0.6112], ["Si", 0.1668, 0.667, 0.5686], ["Si", 0.3334, 0.0003, 0.5681], ["Si", 0.1664, 0.1669, 0.568], ["Si", 0.3339, 0.5006, 0.5682], ["Si", 0.501, 0.8334, 0.5678], ["Si", 0.5, 0.334, 0.5681], ["Si", 0.6674, 0.6669, 0.5685], ["Si", 0.8338, 0.0007, 0.5682], ["Si", 0.6672, 0.1679, 0.5679], ["Si", 0.834, 0.5012, 0.5684], ["Si", 0.0005, 0.8337, 0.5686], ["Si", 0.0002, 0.3338, 0.5681], ["C", 0.1667, 0.5, 0.5537], ["C", 0.3333, 0.8333, 0.5537], ["C", 0.1667, 1.0, 0.5537], ["C", 0.3333, 0.3333, 0.5537], ["C", 0.5, 0.6667, 0.5537], ["C", 0.5, 0.1667, 0.5537], ["C", 0.6667, 0.5, 0.5537], ["C", 0.8333, 0.8333, 0.5537], ["C", 0.6667, 1.0, 0.5537], ["C", 0.8333, 0.3333, 0.5537], ["C", 0.0, 0.6667, 0.5537], ["C", 0.0, 0.1667, 0.5537], ["Si", 0.1667, 0.5, 0.5105], ["Si", 0.3333, 0.8333, 0.5105], ["Si", 0.1667, 1.0, 0.5105], ["Si", 0.3333, 0.3333, 0.5105], ["Si", 0.5, 0.6667, 0.5105], ["Si", 0.5, 0.1667, 0.5105], ["Si", 0.6667, 0.5, 0.5105], ["Si", 0.8333, 0.8333, 0.5105], ["Si", 0.6667, 1.0, 0.5105], ["Si", 0.8333, 0.3333, 0.5105], ["Si", 0.0, 0.6667, 0.5105], ["Si", 0.0, 0.1667, 0.5105], ["C", 0.1667, 0.6667, 0.4961], ["C", 0.3333, 0.0, 0.4961], ["C", 0.1667, 0.1667, 0.4961], ["C", 0.3333, 0.5, 0.4961], ["C", 0.5, 0.8333, 0.4961], ["C", 0.5, 0.3333, 0.4961], ["C", 0.6667, 0.6667, 0.4961], ["C", 0.8333, 0.0, 0.4961], ["C", 0.6667, 0.1667, 0.4961], ["C", 0.8333, 0.5, 0.4961], ["C", 0.0, 0.8333, 0.4961], ["C", 0.0, 0.3333, 0.4961], ["Si", 0.1667, 0.6667, 0.453], ["Si", 0.3333, 0.0, 0.453], ["Si", 0.1667, 0.1667, 0.453], ["Si", 0.3333, 0.5, 0.453], ["Si", 0.5, 0.8333, 0.453], ["Si", 0.5, 0.3333, 0.453], ["Si", 0.6667, 0.6667, 0.453], ["Si", 0.8333, 0.0, 0.453], ["Si", 0.6667, 0.1667, 0.453], ["Si", 0.8333, 0.5, 0.453], ["Si", 0.0, 0.8333, 0.453], ["Si", 0.0, 0.3333, 0.453], ["C", 1.0, 0.5, 0.4388], ["C", 0.1667, 0.8333, 0.4388], ["C", 0.0, 0.0, 0.4388], ["C", 0.1667, 0.3333, 0.4388], ["C", 0.3333, 0.6667, 0.4388], ["C", 0.3333, 0.1667, 0.4388], ["C", 0.5, 0.5, 0.4388], ["C", 0.6667, 0.8333, 0.4388], ["C", 0.5, 1.0, 0.4388], ["C", 0.6667, 0.3333, 0.4388], ["C", 0.8333, 0.6667, 0.4388], ["C", 0.8333, 0.1667, 0.4388], ["Si", 1.0, 0.5, 0.3955], ["Si", 0.1667, 0.8333, 0.3955], ["Si", 0.0, 0.0, 0.3955], ["Si", 0.1667, 0.3333, 0.3955], ["Si", 0.3333, 0.6667, 0.3955], ["Si", 0.3333, 0.1667, 0.3955], ["Si", 0.5, 0.5, 0.3955], ["Si", 0.6667, 0.8333, 0.3955], ["Si", 0.5, 1.0, 0.3955], ["Si", 0.6667, 0.3333, 0.3955], ["Si", 0.8333, 0.6667, 0.3955], ["Si", 0.8333, 0.1667, 0.3955], ["C", 0.1667, 0.6667, 0.3811], ["C", 0.3333, 0.0, 0.3811], ["C", 0.1667, 0.1667, 0.3811], ["C", 0.3333, 0.5, 0.3811], ["C", 0.5, 0.8333, 0.3811], ["C", 0.5, 0.3333, 0.3811], ["C", 0.6667, 0.6667, 0.3811], ["C", 0.8333, 0.0, 0.3811], ["C", 0.6667, 0.1667, 0.3811], ["C", 0.8333, 0.5, 0.3811], ["C", 0.0, 0.8333, 0.3811], ["C", 0.0, 0.3333, 0.3811], ["H", 0.1667, 0.6667, 0.3567], ["H", 0.3333, 0.0, 0.3567], ["H", 0.1667, 0.1667, 0.3567], ["H", 0.3333, 0.5, 0.3567], ["H", 0.5, 0.8333, 0.3567], ["H", 0.5, 0.3333, 0.3567], ["H", 0.6667, 0.6667, 0.3567], ["H", 0.8333, 0.0, 0.3567], ["H", 0.6667, 0.1667, 0.3567], ["H", 0.8333, 0.5, 0.3567], ["H", 0.0, 0.8333, 0.3567], ["H", 0.0, 0.3333, 0.3567], ["Si", 0.9977, 0.5026, 0.999], ["Si", 0.1669, 0.8366, 0.9999], ["Si", 0.0011, 0.0021, 0.9996], ["Si", 0.1656, 0.335, 0.0005], ["Si", 0.3307, 0.6635, 0.0006], ["Si", 0.3332, 0.1667, 0.0004], ["Si", 0.4987, 0.4988, 0.9991], ["Si", 0.6633, 0.835, 0.9987], ["Si", 0.496, 0.0006, 0.9988], ["Si", 0.6649, 0.3348, 0.9991], ["Si", 0.8347, 0.6695, 0.9986], ["Si", 0.8299, 0.1705, 0.9995], ["C", 0.165, 0.6675, 0.0136], ["C", 0.3324, 0.0009, 0.0145], ["C", 0.1666, 0.1683, 0.0142], ["C", 0.3326, 0.4996, 0.0148], ["C", 0.4975, 0.8336, 0.0136], ["C", 0.499, 0.3334, 0.0143], ["C", 0.6661, 0.6689, 0.0125], ["C", 0.8316, 0.0019, 0.013], ["C", 0.6632, 0.1665, 0.0137], ["C", 0.8324, 0.5017, 0.0138], ["C", 0.0003, 0.8357, 0.0142], ["C", 0.9983, 0.3357, 0.0135], ["Si", 0.166, 0.6667, 0.0572], ["Si", 0.3334, 0.0002, 0.0575], ["Si", 0.1668, 0.1669, 0.0574], ["Si", 0.3334, 0.4998, 0.0576], ["Si", 0.4998, 0.8335, 0.0571], ["Si", 0.5, 0.3334, 0.0573], ["Si", 0.6666, 0.6671, 0.0566], ["Si", 0.8328, 0.0001, 0.0569], ["Si", 0.6659, 0.1665, 0.0571], ["Si", 0.8333, 0.5004, 0.057], ["Si", 0.0, 0.8337, 0.0572], ["Si", 0.9994, 0.3339, 0.0572], ["C", 0.1667, 0.5, 0.0717], ["C", 0.3333, 0.8333, 0.0717], ["C", 0.1667, 1.0, 0.0717], ["C", 0.3333, 0.3333, 0.0717], ["C", 0.5, 0.6667, 0.0717], ["C", 0.5, 0.1667, 0.0717], ["C", 0.6667, 0.5, 0.0717], ["C", 0.8333, 0.8333, 0.0717], ["C", 0.6667, 1.0, 0.0717], ["C", 0.8333, 0.3333, 0.0717], ["C", 0.0, 0.6667, 0.0717], ["C", 0.0, 0.1667, 0.0717], ["Si", 0.1667, 0.5, 0.1149], ["Si", 0.3333, 0.8333, 0.1149], ["Si", 0.1667, 1.0, 0.1149], ["Si", 0.3333, 0.3333, 0.1149], ["Si", 0.5, 0.6667, 0.1149], ["Si", 0.5, 0.1667, 0.1149], ["Si", 0.6667, 0.5, 0.1149], ["Si", 0.8333, 0.8333, 0.1149], ["Si", 0.6667, 1.0, 0.1149], ["Si", 0.8333, 0.3333, 0.1149], ["Si", 0.0, 0.6667, 0.1149], ["Si", 0.0, 0.1667, 0.1149], ["C", 0.1667, 0.6667, 0.1293], ["C", 0.3333, 0.0, 0.1293], ["C", 0.1667, 0.1667, 0.1293], ["C", 0.3333, 0.5, 0.1293], ["C", 0.5, 0.8333, 0.1293], ["C", 0.5, 0.3333, 0.1293], ["C", 0.6667, 0.6667, 0.1293], ["C", 0.8333, 0.0, 0.1293], ["C", 0.6667, 0.1667, 0.1293], ["C", 0.8333, 0.5, 0.1293], ["C", 0.0, 0.8333, 0.1293], ["C", 0.0, 0.3333, 0.1293], ["Si", 0.1667, 0.6667, 0.1724], ["Si", 0.3333, 0.0, 0.1724], ["Si", 0.1667, 0.1667, 0.1724], ["Si", 0.3333, 0.5, 0.1724], ["Si", 0.5, 0.8333, 0.1724], ["Si", 0.5, 0.3333, 0.1724], ["Si", 0.6667, 0.6667, 0.1724], ["Si", 0.8333, 0.0, 0.1724], ["Si", 0.6667, 0.1667, 0.1724], ["Si", 0.8333, 0.5, 0.1724], ["Si", 0.0, 0.8333, 0.1724], ["Si", 0.0, 0.3333, 0.1724], ["C", 1.0, 0.5, 0.1866], ["C", 0.1667, 0.8333, 0.1866], ["C", 0.0, 0.0, 0.1866], ["C", 0.1667, 0.3333, 0.1866], ["C", 0.3333, 0.6667, 0.1866], ["C", 0.3333, 0.1667, 0.1866], ["C", 0.5, 0.5, 0.1866], ["C", 0.6667, 0.8333, 0.1866], ["C", 0.5, 1.0, 0.1866], ["C", 0.6667, 0.3333, 0.1866], ["C", 0.8333, 0.6667, 0.1866], ["C", 0.8333, 0.1667, 0.1866], ["Si", 1.0, 0.5, 0.2298], ["Si", 0.1667, 0.8333, 0.2298], ["Si", 0.0, 0.0, 0.2298], ["Si", 0.1667, 0.3333, 0.2298], ["Si", 0.3333, 0.6667, 0.2298], ["Si", 0.3333, 0.1667, 0.2298], ["Si", 0.5, 0.5, 0.2298], ["Si", 0.6667, 0.8333, 0.2298], ["Si", 0.5, 1.0, 0.2298], ["Si", 0.6667, 0.3333, 0.2298], ["Si", 0.8333, 0.6667, 0.2298], ["Si", 0.8333, 0.1667, 0.2298], ["C", 0.1667, 0.6667, 0.2442], ["C", 0.3333, 0.0, 0.2442], ["C", 0.1667, 0.1667, 0.2442], ["C", 0.3333, 0.5, 0.2442], ["C", 0.5, 0.8333, 0.2442], ["C", 0.5, 0.3333, 0.2442], ["C", 0.6667, 0.6667, 0.2442], ["C", 0.8333, 0.0, 0.2442], ["C", 0.6667, 0.1667, 0.2442], ["C", 0.8333, 0.5, 0.2442], ["C", 0.0, 0.8333, 0.2442], ["C", 0.0, 0.3333, 0.2442], ["H", 0.1667, 0.6667, 0.2686], ["H", 0.3333, 0.0, 0.2686], ["H", 0.1667, 0.1667, 0.2686], ["H", 0.3333, 0.5, 0.2686], ["H", 0.5, 0.8333, 0.2686], ["H", 0.5, 0.3333, 0.2686], ["H", 0.6667, 0.6667, 0.2686], ["H", 0.8333, 0.0, 0.2686], ["H", 0.6667, 0.1667, 0.2686], ["H", 0.8333, 0.5, 0.2686], ["H", 0.0, 0.8333, 0.2686], ["H", 0.0, 0.3333, 0.2686], ["O", 0.7295, 0.6434, 0.7877], ["O", 0.0695, 0.8744, 0.9063], ["Sc", 0.1982, 0.8194, 0.8061], ["Sc", 0.2622, 0.5178, 0.6945], ["O", 0.7774, 0.9107, 0.7791], ["Sc", 0.8367, 0.0819, 0.7502], ["O", 0.4866, 0.4835, 0.9624], ["Zr", 0.1098, 0.2214, 0.8101], ["O", 0.0409, 0.0112, 0.8304], ["O", 0.6892, 0.8576, 0.8346], ["O", 0.5443, 0.5456, 0.856], ["Sc", 0.0506, 0.4431, 0.7569], ["O", 0.3186, 0.3703, 0.8237], ["O", 0.8277, 0.1798, 0.6628], ["O", 0.1963, 0.1536, 0.7779], ["O", 0.1708, 0.3423, 0.9627], ["O", 0.0029, 0.0087, 0.6637], ["O", 0.9927, 0.0371, 0.7252], ["O", 0.418, 0.9342, 0.8362], ["Sc", 0.3321, 0.3591, 0.8695], ["O", 0.3204, 0.6215, 0.8464], ["O", 0.5154, 0.8049, 0.8943], ["O", 0.3287, 0.6542, 0.9629], ["O", 0.2237, 0.3468, 0.719], ["O", 0.1915, 0.4016, 0.7779], ["Sc", 0.3331, 0.3398, 0.7534], ["O", 0.2063, 0.6838, 0.9114], ["Sc", 0.8587, 0.8324, 0.8131], ["Sc", 0.8725, 0.6371, 0.7555], ["Zr", 0.042, 0.0097, 0.8773], ["O", 0.2374, 0.1617, 0.9005], ["O", 0.6996, 0.916, 0.7218], ["O", 0.8457, 0.6806, 0.6656], ["Sc", 0.3236, 0.7626, 0.7477], ["O", 0.1912, 0.6492, 0.7849], ["O", 0.02, 0.7885, 0.7252], ["O", 0.7489, 0.4672, 0.8308], ["Sc", 0.0311, 0.67, 0.6914], ["Sc", 0.5283, 0.8474, 0.6911], ["O", 0.6987, 0.1418, 0.8384], ["O", 0.8349, 0.5008, 0.713], ["O", 0.3273, 0.1609, 0.9624], ["Zr", 0.3165, 0.767, 0.872], ["O", 0.0181, 0.8091, 0.7865], ["Sc", 0.1314, 0.974, 0.7507], ["Sc", 0.4661, 0.8249, 0.9381], ["O", 0.6836, 0.8406, 0.6633], ["O", 0.3086, 0.4525, 0.9071], ["Sc", 0.0035, 0.6936, 0.9345], ["Zr", 0.9121, 0.5918, 0.8605], ["Sc", 0.6025, 0.9525, 0.81], ["Zr", 0.5564, 0.4483, 0.8159], ["Zr", 0.526, 0.1254, 0.8661], ["O", 0.0834, 0.2327, 0.8591], ["Sc", 0.1675, 0.4952, 0.9311], ["Sc", 0.3963, 0.0565, 0.6894], ["Sc", 0.5021, 0.1371, 0.7552], ["O", 0.8281, 0.1757, 0.9613], ["Zr", 0.7794, 0.3104, 0.8046], ["O", 0.1798, 0.8412, 0.6647], ["Sc", 0.8493, 0.8719, 0.6962], ["O", 0.1739, 0.3396, 0.6628], ["O", 0.5158, 0.389, 0.7295], ["O", 0.6585, 0.8512, 0.96], ["O", 0.8917, 0.4713, 0.7745], ["O", 0.5083, 0.5055, 0.6641], ["O", 0.9842, 0.3399, 0.9096], ["O", 0.8747, 0.5337, 0.9035], ["O", 0.7031, 0.2116, 0.8952], ["O", 0.9996, 0.5064, 0.9604], ["O", 0.4655, 0.2641, 0.8544], ["Sc", 0.1629, 0.1717, 0.692], ["O", 0.6598, 0.1073, 0.775], ["O", 0.4801, 0.9895, 0.9613], ["O", 0.3142, 0.9472, 0.7704], ["O", 0.3558, 0.6801, 0.6629], ["O", 0.1507, 0.5942, 0.7211], ["O", 0.7302, 0.681, 0.7239], ["O", 0.5103, 0.9966, 0.6611], ["O", 0.5697, 0.2891, 0.79], ["O", 0.4073, 0.9109, 0.7163], ["O", 0.4763, 0.7782, 0.7816], ["Zr", 0.8017, 0.3017, 0.6944], ["O", 0.8683, 0.0143, 0.8945], ["Sc", 0.3277, 0.3309, 0.9396], ["Sc", 0.846, 0.0164, 0.9412], ["O", 0.1208, 0.7351, 0.8491], ["O", 0.6684, 0.3506, 0.6629], ["O", 0.6703, 0.3336, 0.9623], ["O", 0.937, 0.4058, 0.8448], ["O", 0.857, 0.7578, 0.8589], ["Sc", 0.329, 0.5751, 0.8036], ["Sc", 0.6482, 0.7467, 0.8711], ["Sc", 0.8077, 0.3401, 0.9325], ["O", 0.0001, 0.0086, 0.9622], ["O", 0.9136, 0.2773, 0.7285], ["O", 0.1697, 0.8428, 0.9622], ["O", 0.6021, 0.1889, 0.7134], ["O", 0.8519, 0.6767, 0.9618], ["Sc", 0.2624, 0.0047, 0.9289], ["O", 0.2894, 0.1109, 0.722], ["O", 0.4377, 0.6691, 0.7233], ["O", 0.9297, 0.227, 0.7931], ["Zr", 0.8947, 0.2388, 0.8717], ["Zr", 0.616, 0.724, 0.7569], ["Zr", 0.6414, 0.4918, 0.6961], ["O", 0.3885, 0.9822, 0.8971], ["O", 0.4715, 0.5256, 0.7797], ["O", 0.9936, 0.4924, 0.6641], ["O", 0.3238, 0.1673, 0.6624]]}, "structure_after_r2scan": {"lattice_angstrom": [[9.228, 5.328, 0.0], [-9.228, 5.328, 0.0], [0.0, 0.0, 43.82]], "sites_fractional": [["Si", 0.9993, 0.4962, 0.6258], ["Si", 0.168, 0.8325, 0.6269], ["Si", 0.0022, 0.0027, 0.6251], ["Si", 0.169, 0.3337, 0.6259], ["Si", 0.3369, 0.6692, 0.626], ["Si", 0.3327, 0.1656, 0.6256], ["Si", 0.5013, 0.5014, 0.6268], ["Si", 0.6705, 0.8339, 0.6246], ["Si", 0.5031, 0.0002, 0.6241], ["Si", 0.6674, 0.3357, 0.6255], ["Si", 0.8348, 0.6698, 0.6261], ["Si", 0.8336, 0.1672, 0.6253], ["C", 0.1673, 0.6654, 0.6122], ["C", 0.3342, 0.9995, 0.6116], ["C", 0.1685, 0.1678, 0.611], ["C", 0.3354, 0.5015, 0.612], ["C", 0.5028, 0.8337, 0.6108], ["C", 0.4997, 0.3339, 0.612], ["C", 0.6674, 0.6658, 0.6112], ["C", 0.8352, 0.0016, 0.6109], ["C", 0.668, 0.1694, 0.611], ["C", 0.8348, 0.502, 0.6118], ["C", 0.002, 0.8347, 0.6119], ["C", 0.0018, 0.3325, 0.6113], ["Si", 0.1666, 0.6662, 0.5685], ["Si", 0.333, 0.9997, 0.5683], ["Si", 0.1669, 0.1668, 0.568], ["Si", 0.3338, 0.5003, 0.5684], ["Si", 0.5003, 0.833, 0.5678], ["Si", 0.4998, 0.3335, 0.5684], ["Si", 0.6665, 0.6661, 0.5681], ["Si", 0.8337, 0.0004, 0.5679], ["Si", 0.6669, 0.1674, 0.5679], ["Si", 0.8336, 0.5005, 0.5683], ["Si", 0.0003, 0.8333, 0.5684], ["Si", 0.0005, 0.3331, 0.5682], ["C", 0.1667, 0.5, 0.5537], ["C", 0.3333, 0.8333, 0.5537], ["C", 0.1667, 1.0, 0.5537], ["C", 0.3333, 0.3333, 0.5537], ["C", 0.5, 0.6667, 0.5537], ["C", 0.5, 0.1667, 0.5537], ["C", 0.6667, 0.5, 0.5537], ["C", 0.8333, 0.8333, 0.5537], ["C", 0.6667, 1.0, 0.5537], ["C", 0.8333, 0.3333, 0.5537], ["C", 0.0, 0.6667, 0.5537], ["C", 0.0, 0.1667, 0.5537], ["Si", 0.1667, 0.5, 0.5105], ["Si", 0.3333, 0.8333, 0.5105], ["Si", 0.1667, 1.0, 0.5105], ["Si", 0.3333, 0.3333, 0.5105], ["Si", 0.5, 0.6667, 0.5105], ["Si", 0.5, 0.1667, 0.5105], ["Si", 0.6667, 0.5, 0.5105], ["Si", 0.8333, 0.8333, 0.5105], ["Si", 0.6667, 1.0, 0.5105], ["Si", 0.8333, 0.3333, 0.5105], ["Si", 0.0, 0.6667, 0.5105], ["Si", 0.0, 0.1667, 0.5105], ["C", 0.1667, 0.6667, 0.4961], ["C", 0.3333, 0.0, 0.4961], ["C", 0.1667, 0.1667, 0.4961], ["C", 0.3333, 0.5, 0.4961], ["C", 0.5, 0.8333, 0.4961], ["C", 0.5, 0.3333, 0.4961], ["C", 0.6667, 0.6667, 0.4961], ["C", 0.8333, 0.0, 0.4961], ["C", 0.6667, 0.1667, 0.4961], ["C", 0.8333, 0.5, 0.4961], ["C", 0.0, 0.8333, 0.4961], ["C", 0.0, 0.3333, 0.4961], ["Si", 0.1667, 0.6667, 0.453], ["Si", 0.3333, 0.0, 0.453], ["Si", 0.1667, 0.1667, 0.453], ["Si", 0.3333, 0.5, 0.453], ["Si", 0.5, 0.8333, 0.453], ["Si", 0.5, 0.3333, 0.453], ["Si", 0.6667, 0.6667, 0.453], ["Si", 0.8333, 0.0, 0.453], ["Si", 0.6667, 0.1667, 0.453], ["Si", 0.8333, 0.5, 0.453], ["Si", 0.0, 0.8333, 0.453], ["Si", 0.0, 0.3333, 0.453], ["C", 1.0, 0.5, 0.4388], ["C", 0.1667, 0.8333, 0.4388], ["C", 0.0, 0.0, 0.4388], ["C", 0.1667, 0.3333, 0.4388], ["C", 0.3333, 0.6667, 0.4388], ["C", 0.3333, 0.1667, 0.4388], ["C", 0.5, 0.5, 0.4388], ["C", 0.6667, 0.8333, 0.4388], ["C", 0.5, 1.0, 0.4388], ["C", 0.6667, 0.3333, 0.4388], ["C", 0.8333, 0.6667, 0.4388], ["C", 0.8333, 0.1667, 0.4388], ["Si", 1.0, 0.5, 0.3955], ["Si", 0.1667, 0.8333, 0.3955], ["Si", 0.0, 0.0, 0.3955], ["Si", 0.1667, 0.3333, 0.3955], ["Si", 0.3333, 0.6667, 0.3955], ["Si", 0.3333, 0.1667, 0.3955], ["Si", 0.5, 0.5, 0.3955], ["Si", 0.6667, 0.8333, 0.3955], ["Si", 0.5, 1.0, 0.3955], ["Si", 0.6667, 0.3333, 0.3955], ["Si", 0.8333, 0.6667, 0.3955], ["Si", 0.8333, 0.1667, 0.3955], ["C", 0.1667, 0.6667, 0.3811], ["C", 0.3333, 0.0, 0.3811], ["C", 0.1667, 0.1667, 0.3811], ["C", 0.3333, 0.5, 0.3811], ["C", 0.5, 0.8333, 0.3811], ["C", 0.5, 0.3333, 0.3811], ["C", 0.6667, 0.6667, 0.3811], ["C", 0.8333, 0.0, 0.3811], ["C", 0.6667, 0.1667, 0.3811], ["C", 0.8333, 0.5, 0.3811], ["C", 0.0, 0.8333, 0.3811], ["C", 0.0, 0.3333, 0.3811], ["H", 0.1667, 0.6667, 0.3567], ["H", 0.3333, 0.0, 0.3567], ["H", 0.1667, 0.1667, 0.3567], ["H", 0.3333, 0.5, 0.3567], ["H", 0.5, 0.8333, 0.3567], ["H", 0.5, 0.3333, 0.3567], ["H", 0.6667, 0.6667, 0.3567], ["H", 0.8333, 0.0, 0.3567], ["H", 0.6667, 0.1667, 0.3567], ["H", 0.8333, 0.5, 0.3567], ["H", 0.0, 0.8333, 0.3567], ["H", 0.0, 0.3333, 0.3567], ["Si", 0.9962, 0.4994, 0.9997], ["Si", 0.1656, 0.8332, 0.0001], ["Si", 0.0003, 1.0, 0.0001], ["Si", 0.166, 0.3319, 0.0012], ["Si", 0.3308, 0.6628, 0.0004], ["Si", 0.3322, 0.1639, 0.0007], ["Si", 0.4982, 0.4969, 0.9991], ["Si", 0.6634, 0.8339, 0.9988], ["Si", 0.4947, 0.998, 0.9988], ["Si", 0.6641, 0.3321, 0.9991], ["Si", 0.8341, 0.6672, 0.9983], ["Si", 0.8297, 0.168, 0.0003], ["C", 0.1644, 0.6652, 0.0137], ["C", 0.3314, 0.9982, 0.0145], ["C", 0.166, 0.1656, 0.0146], ["C", 0.3327, 0.4988, 0.0147], ["C", 0.4975, 0.8322, 0.0136], ["C", 0.4987, 0.3316, 0.0142], ["C", 0.6659, 0.6674, 0.0122], ["C", 0.8313, 1.0, 0.0135], ["C", 0.6624, 0.1643, 0.0138], ["C", 0.8311, 0.4995, 0.0138], ["C", 0.9993, 0.8333, 0.0141], ["C", 0.9984, 0.3335, 0.0139], ["Si", 0.1659, 0.6662, 0.0572], ["Si", 0.3331, 0.9997, 0.0575], ["Si", 0.1667, 0.1664, 0.0576], ["Si", 0.3335, 0.4998, 0.0575], ["Si", 0.4998, 0.8332, 0.0571], ["Si", 0.4999, 0.333, 0.0572], ["Si", 0.6666, 0.6668, 0.0565], ["Si", 0.8326, 0.9996, 0.0571], ["Si", 0.6654, 0.1659, 0.0571], ["Si", 0.8329, 0.5, 0.057], ["Si", 0.9999, 0.8332, 0.0572], ["Si", 0.9996, 0.3336, 0.0574], ["C", 0.1667, 0.5, 0.0717], ["C", 0.3333, 0.8333, 0.0717], ["C", 0.1667, 1.0, 0.0717], ["C", 0.3333, 0.3333, 0.0717], ["C", 0.5, 0.6667, 0.0717], ["C", 0.5, 0.1667, 0.0717], ["C", 0.6667, 0.5, 0.0717], ["C", 0.8333, 0.8333, 0.0717], ["C", 0.6667, 1.0, 0.0717], ["C", 0.8333, 0.3333, 0.0717], ["C", 0.0, 0.6667, 0.0717], ["C", 0.0, 0.1667, 0.0717], ["Si", 0.1667, 0.5, 0.1149], ["Si", 0.3333, 0.8333, 0.1149], ["Si", 0.1667, 1.0, 0.1149], ["Si", 0.3333, 0.3333, 0.1149], ["Si", 0.5, 0.6667, 0.1149], ["Si", 0.5, 0.1667, 0.1149], ["Si", 0.6667, 0.5, 0.1149], ["Si", 0.8333, 0.8333, 0.1149], ["Si", 0.6667, 1.0, 0.1149], ["Si", 0.8333, 0.3333, 0.1149], ["Si", 0.0, 0.6667, 0.1149], ["Si", 0.0, 0.1667, 0.1149], ["C", 0.1667, 0.6667, 0.1293], ["C", 0.3333, 0.0, 0.1293], ["C", 0.1667, 0.1667, 0.1293], ["C", 0.3333, 0.5, 0.1293], ["C", 0.5, 0.8333, 0.1293], ["C", 0.5, 0.3333, 0.1293], ["C", 0.6667, 0.6667, 0.1293], ["C", 0.8333, 0.0, 0.1293], ["C", 0.6667, 0.1667, 0.1293], ["C", 0.8333, 0.5, 0.1293], ["C", 0.0, 0.8333, 0.1293], ["C", 0.0, 0.3333, 0.1293], ["Si", 0.1667, 0.6667, 0.1724], ["Si", 0.3333, 0.0, 0.1724], ["Si", 0.1667, 0.1667, 0.1724], ["Si", 0.3333, 0.5, 0.1724], ["Si", 0.5, 0.8333, 0.1724], ["Si", 0.5, 0.3333, 0.1724], ["Si", 0.6667, 0.6667, 0.1724], ["Si", 0.8333, 0.0, 0.1724], ["Si", 0.6667, 0.1667, 0.1724], ["Si", 0.8333, 0.5, 0.1724], ["Si", 0.0, 0.8333, 0.1724], ["Si", 0.0, 0.3333, 0.1724], ["C", 1.0, 0.5, 0.1866], ["C", 0.1667, 0.8333, 0.1866], ["C", 0.0, 0.0, 0.1866], ["C", 0.1667, 0.3333, 0.1866], ["C", 0.3333, 0.6667, 0.1866], ["C", 0.3333, 0.1667, 0.1866], ["C", 0.5, 0.5, 0.1866], ["C", 0.6667, 0.8333, 0.1866], ["C", 0.5, 1.0, 0.1866], ["C", 0.6667, 0.3333, 0.1866], ["C", 0.8333, 0.6667, 0.1866], ["C", 0.8333, 0.1667, 0.1866], ["Si", 1.0, 0.5, 0.2298], ["Si", 0.1667, 0.8333, 0.2298], ["Si", 0.0, 0.0, 0.2298], ["Si", 0.1667, 0.3333, 0.2298], ["Si", 0.3333, 0.6667, 0.2298], ["Si", 0.3333, 0.1667, 0.2298], ["Si", 0.5, 0.5, 0.2298], ["Si", 0.6667, 0.8333, 0.2298], ["Si", 0.5, 1.0, 0.2298], ["Si", 0.6667, 0.3333, 0.2298], ["Si", 0.8333, 0.6667, 0.2298], ["Si", 0.8333, 0.1667, 0.2298], ["C", 0.1667, 0.6667, 0.2442], ["C", 0.3333, 0.0, 0.2442], ["C", 0.1667, 0.1667, 0.2442], ["C", 0.3333, 0.5, 0.2442], ["C", 0.5, 0.8333, 0.2442], ["C", 0.5, 0.3333, 0.2442], ["C", 0.6667, 0.6667, 0.2442], ["C", 0.8333, 0.0, 0.2442], ["C", 0.6667, 0.1667, 0.2442], ["C", 0.8333, 0.5, 0.2442], ["C", 0.0, 0.8333, 0.2442], ["C", 0.0, 0.3333, 0.2442], ["H", 0.1667, 0.6667, 0.2686], ["H", 0.3333, 0.0, 0.2686], ["H", 0.1667, 0.1667, 0.2686], ["H", 0.3333, 0.5, 0.2686], ["H", 0.5, 0.8333, 0.2686], ["H", 0.5, 0.3333, 0.2686], ["H", 0.6667, 0.6667, 0.2686], ["H", 0.8333, 0.0, 0.2686], ["H", 0.6667, 0.1667, 0.2686], ["H", 0.8333, 0.5, 0.2686], ["H", 0.0, 0.8333, 0.2686], ["H", 0.0, 0.3333, 0.2686], ["O", 0.7581, 0.6361, 0.7823], ["O", 0.0811, 0.8703, 0.9068], ["Sc", 0.2098, 0.7948, 0.807], ["Sc", 0.3142, 0.5105, 0.6935], ["O", 0.791, 0.9021, 0.7809], ["Sc", 0.8536, 0.0659, 0.7495], ["O", 0.4868, 0.4809, 0.9623], ["Zr", 0.1128, 0.1944, 0.8106], ["O", 0.0357, 0.9907, 0.8329], ["O", 0.6701, 0.7927, 0.8331], ["O", 0.5331, 0.4965, 0.8612], ["Sc", 0.0714, 0.4207, 0.757], ["O", 0.317, 0.3124, 0.8268], ["O", 0.8271, 0.1726, 0.6625], ["O", 0.1953, 0.1279, 0.7785], ["O", 0.1722, 0.3334, 0.9635], ["O", 0.0059, 0.0113, 0.6627], ["O", 0.0124, 0.0174, 0.7243], ["O", 0.4182, 0.8795, 0.8374], ["Sc", 0.3079, 0.3858, 0.8691], ["O", 0.302, 0.5576, 0.8486], ["O", 0.5131, 0.7694, 0.8938], ["O", 0.3296, 0.6573, 0.9625], ["O", 0.2384, 0.3347, 0.7205], ["O", 0.2155, 0.3848, 0.7792], ["Sc", 0.3478, 0.316, 0.7541], ["O", 0.1836, 0.6557, 0.9102], ["Sc", 0.8632, 0.8037, 0.8126], ["Sc", 0.9039, 0.6263, 0.7553], ["Zr", 0.0618, 0.0121, 0.8793], ["O", 0.2507, 0.1596, 0.9017], ["O", 0.7235, 0.9383, 0.7174], ["O", 0.8295, 0.6762, 0.6642], ["Sc", 0.3366, 0.7492, 0.7468], ["O", 0.2097, 0.6302, 0.7846], ["O", 0.081, 0.7678, 0.73], ["O", 0.7516, 0.4449, 0.8296], ["Sc", 0.0748, 0.6583, 0.6929], ["Sc", 0.5395, 0.8547, 0.6907], ["O", 0.713, 0.1014, 0.8384], ["O", 0.8563, 0.5046, 0.7122], ["O", 0.3258, 0.155, 0.9629], ["Zr", 0.3089, 0.7223, 0.8731], ["O", 0.0374, 0.7983, 0.7884], ["Sc", 0.1557, 0.9595, 0.7515], ["Sc", 0.4714, 0.823, 0.9368], ["O", 0.6802, 0.8361, 0.6619], ["O", 0.3013, 0.4536, 0.9102], ["Sc", 0.0007, 0.6837, 0.9341], ["Zr", 0.9124, 0.563, 0.8605], ["Sc", 0.6311, 0.92, 0.8065], ["Zr", 0.5384, 0.3763, 0.822], ["Zr", 0.5346, 0.0658, 0.8662], ["O", 0.0857, 0.2236, 0.8598], ["Sc", 0.1576, 0.4825, 0.9343], ["Sc", 0.4358, 0.0889, 0.6916], ["Sc", 0.5167, 0.1035, 0.7557], ["O", 0.8281, 0.1723, 0.9623], ["Zr", 0.7909, 0.2901, 0.8038], ["O", 0.1685, 0.8259, 0.6641], ["Sc", 0.8497, 0.8761, 0.6933], ["O", 0.1798, 0.3334, 0.6634], ["O", 0.5385, 0.4631, 0.7296], ["O", 0.6605, 0.8532, 0.9601], ["O", 0.9086, 0.451, 0.7745], ["O", 0.5065, 0.5037, 0.665], ["O", 0.9811, 0.3207, 0.9112], ["O", 0.8678, 0.5131, 0.9041], ["O", 0.702, 0.1704, 0.8975], ["O", 0.9952, 0.4991, 0.9612], ["O", 0.4847, 0.201, 0.8501], ["Sc", 0.1659, 0.1635, 0.6921], ["O", 0.6793, 0.0881, 0.775], ["O", 0.4751, 0.9841, 0.9612], ["O", 0.3307, 0.9281, 0.7728], ["O", 0.3504, 0.6766, 0.6637], ["O", 0.1787, 0.572, 0.7204], ["O", 0.7733, 0.7007, 0.7223], ["O", 0.5094, 0.9973, 0.6615], ["O", 0.5774, 0.2643, 0.7875], ["O", 0.4307, 0.9254, 0.7189], ["O", 0.4913, 0.747, 0.7792], ["Zr", 0.8224, 0.3033, 0.6945], ["O", 0.8805, 0.0068, 0.8952], ["Sc", 0.3315, 0.3257, 0.9393], ["Sc", 0.8493, 0.0178, 0.9412], ["O", 0.1234, 0.701, 0.8489], ["O", 0.6678, 0.3442, 0.6637], ["O", 0.6691, 0.3282, 0.9622], ["O", 0.9307, 0.3771, 0.8455], ["O", 0.8501, 0.7183, 0.8584], ["Sc", 0.3478, 0.559, 0.8036], ["Sc", 0.6501, 0.7031, 0.8718], ["Sc", 0.8025, 0.3247, 0.9327], ["O", 0.9974, 0.0054, 0.9626], ["O", 0.9282, 0.265, 0.7275], ["O", 0.1675, 0.8342, 0.9623], ["O", 0.6231, 0.2087, 0.7155], ["O", 0.8517, 0.6733, 0.9615], ["Sc", 0.2762, 0.9958, 0.9306], ["O", 0.3275, 0.1274, 0.7271], ["O", 0.4644, 0.6779, 0.721], ["O", 0.9492, 0.2226, 0.7916], ["Zr", 0.8938, 0.2133, 0.8733], ["Zr", 0.6168, 0.6658, 0.7557], ["Zr", 0.6729, 0.5113, 0.6939], ["O", 0.3919, 0.9384, 0.9001], ["O", 0.4862, 0.4923, 0.7862], ["O", 0.9882, 0.4819, 0.6635], ["O", 0.3259, 0.1593, 0.6636]]}, "definitions": "The barrier for holes is the channel's valence edge less the insulator's, and that for electrons is the insulator's conduction edge less the channel's. By our own rule, the glass's valence edge passes over one filled level for every 20 anions, which in oxides usually puts it 0.2 to 0.7 eV under the highest, and with nitrogen can put it further. Its conduction edge passes over up to as many empty levels that are spread over fewer than ten atoms.", "run_times": ["r²SCAN and HSE06 on the channel's crystal (8 atoms): 8 s on 16 vCPUs (Intel Xeon).", "melt, quench and vibrations of the glass with PET-MAD, 6 runs (106 atoms): 1,448 to 1,593 s each on 4 vCPUs (AMD EPYC, Intel Xeon).", "r²SCAN relaxation of the glass in the DFT code, 6 runs (106 atoms): 140 to 406 s each on 16 vCPUs (AMD EPYC, Intel Xeon).", "levels of the glass in the DFT code, once with HSE06 and twice with dielectric-dependent PBE0, 6 runs (106 atoms): 230 to 471 s each on 16 vCPUs (AMD EPYC, Intel Xeon).", "melt and quench of the insulator on the channel with PET-MAD, 10 runs (278 atoms): 584 to 1,831 s each on 16 vCPUs (AMD EPYC, Intel Xeon).", "r²SCAN relaxation of the stack in the DFT code, 10 runs (374 atoms): 157 to 409 s each on 16 vCPUs (AMD EPYC)."]}